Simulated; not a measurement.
{"series": "Reduction of W(V) with 5 × L, at a net charge of 0, to W(IV), with no proton", "what_changes": "the ligand L", "about": "These values are gathered from the members' own records, and the series may have further members that aren't given here. A pair of members is compared in the methods that have both. The methods disagree on it if two put it in opposite orders, each by more than any stated margin, and it's otherwise too close to tell if one is within that margin. Signs are counted likewise. A percentage is null where the mean size is within the margin. Agreement between methods doesn't show that they're right.", "quantities": [{"quantity": "standard potential against the hydrogen electrode, in V, with no outer waters", "methods_and_checks": ["Single points in def2-TZVPD and SMD water, with any CCSD(T) in a local approximation (DLPNO) and near its basis limit, on B3LYP-D4's structures and vibrations of the lowest forms that a learned potential proposed, at 25 °C. Each species' form was chosen by ωB97M-V, allowing for outer waters, and so needn't be its lowest without them, or in another method. Against 76 potentials that were measured, or follow from measured constants, ωB97M-V's values with no outer waters were 0.47 V off on average (83% of their mean size), with a mean error of +0.43. The other methods' average misses were: PBE0-D3(BJ) 0.36, r²SCAN-D4 0.27, LC-ωPBE-D3(BJ) 0.44, CCSD(T) 0.29 (on 12). Between like-charged cases that differ only in the ion or the ligand, the 104 changes were off by 29% of their measured mean size, and 99% of the 83 of 0.2 V or more had the right sign. Within one oxidation state, the 46 changes were off by 18% of their measured mean size, and 100% of the 35 of 0.2 V or more had the right sign. The check of ωB97M-V, whose marks were 0.3 V, 50% and 85%, was missed."], "members": [{"member": "chloride", "note": "[WCl₅(H₂O)] + e⁻ ⇌ [WCl₅(H₂O)]⁻. Its record lists a doubt.", "ωB97M-V": 1.18, "PBE0-D3(BJ)": 0.79, "r²SCAN-D4": 0.6, "LC-ωPBE-D3(BJ)": 1.12}, {"member": "fluoride", "note": "[WF₅(H₂O)] + e⁻ ⇌ [WF₅(H₂O)]⁻. Its record lists a doubt.", "ωB97M-V": 0.05, "PBE0-D3(BJ)": -0.19, "r²SCAN-D4": -0.43, "LC-ωPBE-D3(BJ)": -0.07}], "agreement": {"margin": 0.05, "all methods": {"on_each_member's_sign": {"agree": 1, "disagree": 0, "too_close_to_tell": 1}, "on_each_pair's_order": {"agree": 1, "disagree": 0}}, "PBE0-D3(BJ) against ωB97M-V": {"on_each_member's_sign": {"agree": 1, "disagree": 0, "too_close_to_tell": 1}, "on_each_pair's_order": {"agree": 1, "disagree": 0}, "mean_difference": -0.315, "mean_absolute_difference_as_percent_of_the_mean_size": 51.2, "mean_absolute_difference_in_changes_between_members_as_percent_of_their_mean_size": 13.3}, "r²SCAN-D4 against ωB97M-V": {"on_each_member's_sign": {"agree": 1, "disagree": 0, "too_close_to_tell": 1}, "on_each_pair's_order": {"agree": 1, "disagree": 0}, "mean_difference": -0.53, "mean_absolute_difference_as_percent_of_the_mean_size": 86.2, "mean_absolute_difference_in_changes_between_members_as_percent_of_their_mean_size": 8.8}, "LC-ωPBE-D3(BJ) against ωB97M-V": {"on_each_member's_sign": {"agree": 1, "disagree": 0, "too_close_to_tell": 1}, "on_each_pair's_order": {"agree": 1, "disagree": 0}, "mean_difference": -0.09, "mean_absolute_difference_as_percent_of_the_mean_size": 14.6, "mean_absolute_difference_in_changes_between_members_as_percent_of_their_mean_size": 5.3}}}]}